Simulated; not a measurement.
{"formula": "La2WCrC3", "space_group": "Cm", "property": "Bader charges", "method": {"name": "r²SCAN, with Bader's analysis of the density", "program": "our DFT code", "known_error": "In our tests on over 100 crystals, our DFT code's and VASP's mean charges of an element differed by 0.01 e in the median, and by about 0.3 e at most, in perchlorates, where our DFT code's match a calculation with all the electrons."}, "notes": ["A Bader charge is not an oxidation state: in a salt it's usually smaller, and in an alloy it also counts how the atoms share the space.", "Our own script averages the atoms' charges, and gives any maximum of the density on a bond between two like atoms of a non-metal or metalloid to those atoms.", "Electrons between the atoms, as in an electride, count as an atom's unless the density has a maximum there.", "The values leave out spin–orbit coupling.", "The remaining notes are on the crystal's structure and ground state.", "r²SCAN puts the magnetic metals Cr, Fe and Co too low in energy beside many of their compounds, so one that has been made can seem unstable, most of all where that element is among its competing phases.", "r²SCAN can give a metal moments that are too large, or that the real one lacks, and can choose the wrong order."], "structure": {"cell": {"a": 12.305, "b": 3.468, "c": 5.967, "beta": 118.38}, "sites": [["La", "2a", 0, 0, 0], ["La", "2a", 0.202, 0, 0.6135], ["W", "2a", 0.4357, 0, 0.477], ["Cr", "2a", 0.763, 0, 0.1098], ["C", "2a", 0.3465, 0, 0.0847], ["C", "2a", 0.6026, 0, 0.8054], ["C", "2a", 0.8501, 0, 0.5094]], "relaxed_in": "r²SCAN", "starting_structure": "a calculated one from the Open Quantum Materials Database"}, "values": {"mean_charges_e": {"La": 1.42, "W": 1.14, "Cr": 1.06, "C": -1.68}, "mean_basin_volumes_Å3": {"La": 21.0, "W": 16.6, "Cr": 11.4, "C": 14.0}}, "ground_state": {"method": "r²SCAN", "program": "our DFT code", "energy_above_hull_meV_per_atom": 56, "magnetic_order": "antiferromagnetic"}, "run_times": {"this_property": ["Our DFT code, r²SCAN single point with Bader charges (14 atoms, 396 k-points, spin-polarised): 99 s on 16 vCPUs (AMD EPYC)."]}}